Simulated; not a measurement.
{"formula": "TaMnP", "space_group": "P-62m", "property": "a calculation that gave no result", "of": {"calculation": "magnetocrystalline anisotropy", "settings": {"functional": "r2SCAN", "self-consistent": false}}, "method": {"name": "magnetocrystalline anisotropy, for the crystal as relaxed in r²SCAN", "program": "dft"}, "notes": ["The remaining notes are on the crystal's structure and ground state.", "r²SCAN can give a metal moments that are too large, or that the real one lacks, and can choose the wrong order."], "caution": "The crystal's structure or ground state is in some doubt; see the notes after the results.", "structure": {"cell": {"a": 6.315, "c": 3.467}, "sites": [["Ta", "3f", 0.4085, 0, 0], ["Mn", "3g", 0.7493, 0, 0.5], ["P", "1a", 0, 0, 0], ["P", "2d", "1/3", "2/3", 0.5]], "relaxed_in": "r²SCAN", "starting_structure": "a calculated one from the Open Quantum Materials Database"}, "ground_state": {"method": "r²SCAN", "program": "dft", "energy_above_hull_meV_per_atom": 32, "magnetic_order": "ferrimagnetic"}, "notes_on_the_results": {"notes": ["The anisotropy is not settled, since the spins' response to spin–orbit coupling comes out unstable. An unstable response may be the method's fault, or the calculated collinear order may be no minimum.", "The remaining notes are on the crystal's structure and ground state.", "The crystal lies 32 meV per atom above another structure of this formula, one from the Materials Project in space group Pnma.", "A non-collinear magnetic order, of which none was calculated, is likely to be lower.", "In its magnetic order, a distortion shifts atoms by up to 0.02 Å, which is averaged out in the structure that is given."]}, "run_times": {"this_calculation": ["r²SCAN single point with force-theorem magnetic anisotropy, stopped by an error, 3 runs (9 atoms, 324 k-points, spin-polarised): 48 to 77 s each on 16 vCPUs (Intel Xeon), summing to 3.1 min."]}}